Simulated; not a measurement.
{"formula": "C8H14O6", "space_group": "P2_1", "property": "electric field gradients and quadrupole couplings", "method": {"name": "r²SCAN+rVV10", "program": "dft", "known_error": "In our tests on 74 crystals, 83 quadrupole couplings of various elements lay typically 10% from the measured ones, and within 25% four times in five, though small ones can be far off."}, "notes": ["The gradients are for atoms at rest. Vzz is the tensor's principal value of largest size. A coupling is the size of eQVzz/h, for the isotope's tabulated quadrupole moment Q (Stone, IAEA, INDC(NDS)-0833, 2021). A site's number counts its element's sites in the structure's order.", "Our tests had no ²H. Where water or a CH₃, NH₃ or NH₄ group turns, a measured coupling is an average, and can be far smaller.", "The remaining notes are on the crystal's structure and ground state.", "In a crystal of molecules, the gap in r²SCAN+rVV10 was typically 35 to 45% narrower than by G₀W₀ in our tests."], "caution": "Some of these results are doubtful; see the notes after them.", "values": {"sites": {"C1": {"Vzz_1e21_V_per_m2": 3.77, "asymmetry": 0.3}, "C2": {"Vzz_1e21_V_per_m2": 4.99, "asymmetry": 0.16}, "C3": {"Vzz_1e21_V_per_m2": -3.94, "asymmetry": 0.97}, "C4": {"Vzz_1e21_V_per_m2": 3.31, "asymmetry": 0.25}, "C5": {"Vzz_1e21_V_per_m2": 3.11, "asymmetry": 0.39}, "C6": {"Vzz_1e21_V_per_m2": 2.81, "asymmetry": 0.31}, "C7": {"Vzz_1e21_V_per_m2": 0.66, "asymmetry": 0.05}, "C8": {"Vzz_1e21_V_per_m2": 0.72, "asymmetry": 0.76}, "H1": {"Vzz_1e21_V_per_m2": 3.28, "asymmetry": 0.16, "isotope": "2H", "quadrupole_coupling_size_MHz": 0.227, "highest_NQR_line_MHz": 0.179}, "H2": {"Vzz_1e21_V_per_m2": 2.59, "asymmetry": 0.05, "isotope": "2H", "quadrupole_coupling_size_MHz": 0.179, "highest_NQR_line_MHz": 0.137}, "H3": {"Vzz_1e21_V_per_m2": 2.63, "asymmetry": 0.07, "isotope": "2H", "quadrupole_coupling_size_MHz": 0.181, "highest_NQR_line_MHz": 0.139}, "H4": {"Vzz_1e21_V_per_m2": 2.66, "asymmetry": 0.07, "isotope": "2H", "quadrupole_coupling_size_MHz": 0.184, "highest_NQR_line_MHz": 0.141}, "H5": {"Vzz_1e21_V_per_m2": 3.33, "asymmetry": 0.15, "isotope": "2H", "quadrupole_coupling_size_MHz": 0.23, "highest_NQR_line_MHz": 0.181}, "H6": {"Vzz_1e21_V_per_m2": 2.77, "asymmetry": 0.2, "isotope": "2H", "quadrupole_coupling_size_MHz": 0.191, "highest_NQR_line_MHz": 0.153}, "H7": {"Vzz_1e21_V_per_m2": 2.72, "asymmetry": 0.04, "isotope": "2H", "quadrupole_coupling_size_MHz": 0.188, "highest_NQR_line_MHz": 0.143}, "H8": {"Vzz_1e21_V_per_m2": 2.64, "asymmetry": 0.05, "isotope": "2H", "quadrupole_coupling_size_MHz": 0.182, "highest_NQR_line_MHz": 0.139}, "H9": {"Vzz_1e21_V_per_m2": 2.79, "asymmetry": 0.04, "isotope": "2H", "quadrupole_coupling_size_MHz": 0.193, "highest_NQR_line_MHz": 0.147}, "H10": {"Vzz_1e21_V_per_m2": 2.76, "asymmetry": 0.03, "isotope": "2H", "quadrupole_coupling_size_MHz": 0.191, "highest_NQR_line_MHz": 0.145}, "H11": {"Vzz_1e21_V_per_m2": 2.78, "asymmetry": 0.03, "isotope": "2H", "quadrupole_coupling_size_MHz": 0.192, "highest_NQR_line_MHz": 0.145}, "H12": {"Vzz_1e21_V_per_m2": 3.01, "asymmetry": 0.17, "isotope": "2H", "quadrupole_coupling_size_MHz": 0.208, "highest_NQR_line_MHz": 0.165}, "H13": {"Vzz_1e21_V_per_m2": 2.81, "asymmetry": 0.03, "isotope": "2H", "quadrupole_coupling_size_MHz": 0.194, "highest_NQR_line_MHz": 0.147}, "H14": {"Vzz_1e21_V_per_m2": 2.8, "asymmetry": 0.02, "isotope": "2H", "quadrupole_coupling_size_MHz": 0.194, "highest_NQR_line_MHz": 0.146}, "O1": {"Vzz_1e21_V_per_m2": 15.4, "asymmetry": 0.98, "isotope": "17O", "quadrupole_coupling_size_MHz": 9.55, "highest_NQR_line_MHz": 2.54}, "O2": {"Vzz_1e21_V_per_m2": 16.3, "asymmetry": 0.92, "Vzz_axis": "at 49° to the line to its nearest atom, an H", "isotope": "17O", "quadrupole_coupling_size_MHz": 10.1, "highest_NQR_line_MHz": 2.71}, "O3": {"Vzz_1e21_V_per_m2": 14.2, "asymmetry": 0.42, "Vzz_axis": "at 36° to its shortest bond (to C)", "isotope": "17O", "quadrupole_coupling_size_MHz": 8.79, "highest_NQR_line_MHz": 2.55}, "O4": {"Vzz_1e21_V_per_m2": -13.6, "asymmetry": 0.13, "Vzz_axis": "at 89° to its shortest bond (to C)", "isotope": "17O", "quadrupole_coupling_size_MHz": 8.44, "highest_NQR_line_MHz": 2.52}, "O5": {"Vzz_1e21_V_per_m2": -16.5, "asymmetry": 0.92, "Vzz_axis": "at 89° to the line to its nearest atom, an H", "isotope": "17O", "quadrupole_coupling_size_MHz": 10.2, "highest_NQR_line_MHz": 2.74}, "O6": {"Vzz_1e21_V_per_m2": 16.1, "asymmetry": 0.85, "Vzz_axis": "at 48° to the line to its nearest atom, an H", "isotope": "17O", "quadrupole_coupling_size_MHz": 9.98, "highest_NQR_line_MHz": 2.71}}}, "structure": {"cell": {"a": 5.987, "b": 7.363, "c": 10.675, "beta": 94.26}, "sites": [["C", "2a", 0.0154, 0, 0.3615], ["C", "2a", 0.1632, 0.7032, 0.2913], ["C", "2a", 0.1638, 0.616, 0.085], ["C", "2a", 0.2203, 0.8762, 0.3647], ["C", "2a", 0.2554, 0.4565, 0.1634], ["C", "2a", 0.3435, 0.5538, 0.2864], ["C", "2a", 0.4179, 0.3383, 0.0992], ["C", "2a", 0.4227, 0.1296, 0.7215], ["H", "2a", 0.0038, 0.2865, 0.1222], ["H", "2a", 0.0153, 0.641, 0.3275], ["H", "2a", 0.0395, 0.5327, 0.736], ["H", "2a", 0.1194, 0.4283, 0.5957], ["H", "2a", 0.1449, 0.2475, 0.3888], ["H", "2a", 0.1692, 0.7639, 0.527], ["H", "2a", 0.3045, 0.0201, 0.7365], ["H", "2a", 0.3592, 0.9478, 0.3249], ["H", "2a", 0.3301, 0.2705, 0.0189], ["H", "2a", 0.37, 0.1968, 0.6333], ["H", "2a", 0.4154, 0.2272, 0.7984], ["H", "2a", 0.4825, 0.4088, 0.4293], ["H", "2a", 0.4444, 0.9167, 0.935], ["H", "2a", 0.4878, 0.2352, 0.1644], ["O", "2a", 0.0573, 0.1594, 0.4339], ["O", "2a", 0.0627, 0.3582, 0.1949], ["O", "2a", 0.1076, 0.7517, 0.1598], ["O", "2a", 0.1326, 0.624, 0.9716], ["O", "2a", 0.2945, 0.8281, 0.4894], ["O", "2a", 0.332, 0.4368, 0.3896]], "relaxed_in": "r²SCAN+rVV10", "starting_structure": "a measured one from the Crystallography Open Database"}, "ground_state": {"method": "r²SCAN+rVV10", "program": "dft", "energy_above_hull_meV_per_atom": 184, "magnetic_order": "none"}, "notes_on_the_results": {"notes": ["By Löwdin's projections, O2's p orbital along the axis of Vzz holds 1.31 electrons, and the two across it 1.79 each on average; O5's p orbital along the axis of Vzz holds 1.92 electrons, and the two across it 1.49 each on average; O6's p orbital along the axis of Vzz holds 1.33 electrons, and the two across it 1.79 each on average. These counts move charge from anions to cations, so they compare only between sites with like neighbours, and to about 0.03 electron. In our tests such counts followed large changes of a gradient, but not always those of about 10%.", "Where the asymmetry is near 1, Vzz's sign and axis say little."]}, "run_times": {"this_property": ["r²SCAN+rVV10 single point with electric field gradients (56 atoms, 90 k-points): 34 s on 16 vCPUs (Intel Xeon).", "r²SCAN+rVV10 single point (56 atoms, 90 k-points): 31 s on 16 vCPUs (Intel Xeon).", "Together these used 17 vCPU-minutes."]}}